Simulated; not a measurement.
{"formula": "K3Ba2PuO6", "space_group": "C2/m", "property": "magnetic ground state among collinear orders", "method": {"name": "r²SCAN+U (U = 1 eV on Pu)", "program": "dft", "known_error": "Our tests don't give its error for the magnetic order of a compound of Np or Pu, and it can choose the wrong order, or give one to a crystal that really has none."}, "notes": ["The moments are spins alone, and a site's is that within a sphere whose radius is about 0.4 of its atom's shortest bond.", "A label such as O1 counts that element's sites, in the structure's order.", "The values with spin–orbit coupling rest on a further run, with no atom moved and the spins started along c. All the others leave it out. A small change in an actinide's spin doesn't show that the coupling matters little.", "The moments on plutonium are the spins alone, without the orbital moment, which opposes the spin and is usually as large or larger. The real moments on plutonium, and their order, may be quite different, or they may vanish."], "caution": "Some of these results are doubtful; see the notes after them.", "structure": {"cell": {"a": 6.556, "b": 11.393, "c": 6.549, "beta": 109.71}, "sites": [["K", "2a", 0, 0, 0], ["K", "4g", 0, 0.3419, 0], ["Ba", "4h", 0, 0.1673, 0.5], ["Pu", "2d", 0, 0.5, 0.5], ["O", "4i", 0.2878, 0, 0.6929], ["O", "8j", 0.2035, 0.3623, 0.6983]], "relaxed_in": "r²SCAN+U (U = 1 eV on Pu)", "starting_structure": "a calculated one from the Alexandria database"}, "values": {"magnetic_order": "ferromagnetic", "kind_of_order_is_decided_in_this_method": false, "net_moment_μB_per_formula_unit": 3.0, "magnetisation_T": 0.15, "site_moments_μB": {"Pu": 2.83, "O1": -0.04, "O2": -0.04}, "with_spin_orbit": {"sizes_of_spin_moments_μB": {"Pu": 2.64}, "net_spin_moment_μB_per_formula_unit": 2.84}, "without_it_on_the_same_k_points": {"sizes_of_spin_moments_μB": {"Pu": 2.83}, "net_spin_moment_μB_per_formula_unit": 3.0}, "list_of_orders": [{"order": "spins opposed in half of the Pu–Pu pairs at 6.55 Å and none at 6.57 Å", "energy_meV_per_magnetic_atom": 0.0}, {"order": "parallel spins", "energy_meV_per_magnetic_atom": 0}, {"order": "spins opposed in half of the Pu–Pu pairs at 6.55 Å and all at 6.57 Å", "energy_meV_per_magnetic_atom": 0.1}, {"order": "spins opposed in all of the Pu–Pu pairs at 6.55 Å and half at 6.57 Å", "energy_meV_per_magnetic_atom": 0.1}]}, "ground_state": {"method": "r²SCAN+U", "program": "dft", "energy_above_hull_meV_per_atom": 0}, "notes_on_the_results": {"notes": ["By their coarse meshes of k-points, the list's energies can be several meV off.", "The lowest orders that were compared lie within 1 meV per magnetic atom of each other, so in this method the crystal would order only below about 10 K, if at all, unless other pairs of spins couple more strongly.", "The magnetic order is undecided, since the lowest states are too close to rank with confidence. One of them has opposed spins and no net moment, and the values are for another.", "This is the lowest state found from seven collinear starts. The list's distances and energies, per Pu, are from rougher runs with fewer k-points, on the structure relaxed from parallel spins. With the full k-points, and relaxed only where that promised a gain, the best other state lies within 0.1 meV per Pu of it. In the rougher runs, an opposed order at +0.1 meV per Pu has a gap in r²SCAN+U that is 0.06 eV wider than parallel spins'. The list leaves out further states, from +0.1 up.", "The electrons with a U may settle in several states, and this is the lowest that a search found in this cell. A run that starts from free atoms' orbitals, with high parallel spins, ends instead in another insulating state. That lies 9 meV per atom above the lowest state that a search of the orbitals finds, with both on a starting guess that a learned potential had relaxed and DFT hadn't."]}}